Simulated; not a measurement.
{"formula": "Mn2AgAu9", "space_group": "P4/mmm", "property": "magnetocrystalline anisotropy and orbital moments", "method": {"name": "r²SCAN with spin–orbit coupling, in the projected form, by second variation, summed by tetrahedra", "program": "dft", "known_error": "On 20 ferromagnetic metals in our tests, given their measured structures and orders, it had the measured easy direction for 16 and the anisotropy constant within a factor of two for 10, but another order can reverse its sign. r²SCAN has no unique form for spins that can tilt. On 60 random magnets with small cells, in the DFT code but with smearing, older PAW data and coarser k-meshes, the spin–orbit part in its multicollinear form, which we trust less, differed from the projected form's by a median of 21%, and had the other sign for 6. In the projected form, second variation came within 10% of self-consistent runs for 56 of the 58 of those that had both."}, "notes": ["With so heavy an element, second variation can be a third off a self-consistent result.", "The anisotropy is for 0 K, and includes the dipolar energy. We haven't tested the orbital moments against measurements.", "An element's sites are numbered as they come in the structure.", "The remaining notes are on the crystal's structure and ground state.", "r²SCAN can give a metal moments that are too large, or that the real one lacks, and can choose the wrong order."], "caution": "The crystal's structure or ground state is in some doubt; see the notes after the results.", "structure": {"cell": {"a": 4.102, "c": 12.254}, "sites": [["Mn", "2g", 0, 0, 0.3329], ["Ag", "1a", 0, 0, 0], ["Au", "1c", 0.5, 0.5, 0], ["Au", "2e", 0, 0.5, 0.5], ["Au", "2h", 0.5, 0.5, 0.335], ["Au", "4i", 0, 0.5, 0.1706]], "relaxed_in": "r²SCAN", "starting_structure": "a calculated one from the Alexandria database"}, "values": {"anisotropy_constant_MJ_per_m3": 0.44, "anisotropy_energy_meV_per_magnetic_atom": 0.28, "easy_axis": "a", "hard_axis": "b", "direction_is_clear_of_the_k_point_error": true, "orbital_moments_μB": {"spins along a": {"Au2": 0.015, "Au4": 0.01}, "spins along c": {"Au2": 0.016, "Au4": 0.01}}}, "ground_state": {"method": "r²SCAN", "program": "dft", "energy_above_hull_meV_per_atom": 26, "magnetic_order": "antiferromagnetic"}, "notes_on_the_results": {"notes": ["In the calculated order, spins are opposed in 2/5 of the Mn–Mn pairs at 4.10 Å and in 3/4 at 5.80 Å. The real crystal's pattern can be another.", "Spin–orbit coupling is added to the collinear state by second variation. In r²SCAN the spin moments within atomic spheres are Mn ±4.38; Au2 ±0.05 and 0.00; Au4 ±0.03 and 0.00 μB.", "The easiest direction is a. Spins along c cost 0.281 meV per magnetic atom more, and along b, the hardest, 0.390. The barrier between the first two is K = 0.44 MJ/m³, to within about 0.05 from the k-points and how they are summed. The order has less symmetry than the crystal, and this is for the domain whose spins are reversed by the shortest step along b and kept by that along a.", "In meV per magnetic atom, the energy along c less that along a is made of +0.266 from spin–orbit coupling in second variation with smearing, −0.002 from removing the smearing and +0.017 from the dipolar fields between the atoms (without a sample's shape). Half the change in each element's spin–orbit energy is Mn +0.001, Ag −0.003, Au +0.273. That splits what two elements cause together equally between them, and would add up to the first part if second order were exact.", "Orbital moments are means over a site's atoms, projected on orthogonalised (Löwdin) atomic orbitals, in second variation, and positive where parallel to the atom's spin.", "The dipolar part is summed over the spin density of the run without spin–orbit coupling. It leaves out each atom's field on itself, taking an atom to be all the points that lie nearest to it. With touching spheres as the atoms, it would be +0.016 meV per magnetic atom, in place of +0.017.", "In its projected form, r²SCAN sees the spin density only along the direction that is being tested, so a tilt of the spins away from that direction has no exchange field.", "The finest k-mesh has 1,080 points. The directions' energies are summed on it by tetrahedra, which have no smearing but converge more slowly with the k-mesh. The density, the spin and orbital moments and the elements' shares have a Gaussian smearing of 0.1 eV. The PAW data and the cutoff, of 528 eV, are the defaults of the DFT code.", "The remaining notes are on the crystal's structure and ground state.", "In its magnetic order, a distortion strains the crystal by up to 0.4%, which is averaged out in the structure that is given."]}, "run_times": {"this_property": ["r²SCAN single point (24 atoms, 135 k-points, spin-polarised): 65 s on 16 vCPUs (Intel Xeon).", "NumPy and SciPy, dipolar sum over the spin density: 18 s on 16 vCPUs (Intel Xeon).", "r²SCAN single point with force-theorem magnetic anisotropy, continued from the converged state (24 atoms, 135 k-points, 1,080-point k-mesh for the non-self-consistent bands, spin-polarised): 15 min on 16 vCPUs (Intel Xeon).", "Together these used 4.4 vCPU-hours."]}}